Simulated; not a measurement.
{"formula": "Cs2TeS2", "space_group": "Cmc2_1", "property": "electric field gradients and quadrupole couplings", "method": {"name": "r²SCAN+rVV10", "program": "dft", "known_error": "In our tests on 74 crystals, 83 quadrupole couplings of various elements lay typically 10% from the measured ones, and within 25% four times in five, though small ones can be far off."}, "notes": ["The gradients are for atoms at rest. Vzz is the tensor's principal value of largest size. A coupling is the size of eQVzz/h, for the isotope's tabulated quadrupole moment Q (Stone, IAEA, INDC(NDS)-0833, 2021). A site's number counts its element's sites in the structure's order.", "Spin–orbit coupling is left out, which can move the gradients at and beside Te. In our tests it moved some heavy elements' by next to nothing, and Bi's in Bi₂Se₃ by over half.", "The remaining notes are on the crystal's structure and ground state.", "The gap in r²SCAN+rVV10 is typically 20 to 30% too narrow, by our tests."], "values": {"sites": {"Cs1": {"Vzz_1e21_V_per_m2": -3.26, "asymmetry": 0.11, "isotope": "133Cs", "quadrupole_coupling_size_MHz": 0.27, "highest_NQR_line_MHz": 0.058}, "Cs2": {"Vzz_1e21_V_per_m2": 4.71, "asymmetry": 0.79, "isotope": "133Cs", "quadrupole_coupling_size_MHz": 0.391, "highest_NQR_line_MHz": 0.078}, "Te": {"Vzz_1e21_V_per_m2": -95.5, "asymmetry": 0.3}, "S": {"Vzz_1e21_V_per_m2": 21.6, "asymmetry": 0.05, "Vzz_axis": "towards a neighbouring Te", "isotope": "33S", "quadrupole_coupling_size_MHz": 36.3, "highest_NQR_line_MHz": 18.1}}}, "structure": {"cell": {"a": 7.736, "b": 11.32, "c": 8.122}, "sites": [["Cs", "4a", 0, 0.0687, 0], ["Cs", "4a", 0, 0.3979, 0.196], ["Te", "4a", 0, 0.2803, 0.6526], ["S", "8b", 0.2377, 0.3344, 0.8304]], "relaxed_in": "r²SCAN+rVV10", "starting_structure": "a calculated one, made by putting other elements into a structure from the Materials Project or the Crystallography Open Database and relaxing it with the learned potential PET-OMat"}, "ground_state": {"method": "r²SCAN+rVV10", "program": "dft", "energy_above_hull_meV_per_atom": 0, "magnetic_order": "none"}, "notes_on_the_results": {"notes": ["Among the atoms of S, Vzz lies along 4 different directions.", "By Löwdin's projections, S's p orbital along the axis of Vzz holds 1.18 electrons, and the two across it 1.72 each on average. These counts move charge from anions to cations, so they compare only between sites with like neighbours, and to about 0.03 electron. In our tests such counts followed large changes of a gradient, but not always those of about 10%."]}, "run_times": {"this_property": ["r²SCAN+rVV10 single point with electric field gradients (10 atoms, 128 k-points): 27 s on 4 vCPUs (Intel Xeon).", "r²SCAN+rVV10 single point (10 atoms, 128 k-points): 34 s on 4 vCPUs (Intel Xeon).", "Together these used 4.1 vCPU-minutes."]}}